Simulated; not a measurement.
{"material": "RhSn₂ on AlN(000-1)", "family": "contacts to nitride semiconductors", "design": {"semiconductor": "AlN", "face": "(000-1)", "contact": "RhSn2"}, "name": "RhSn₂ on AlN(000-1)", "semiconductor": "AlN", "semiconductor_face": "(000-1)", "contact": "RhSn2", "contact_structure": "relaxed from COD 1523795", "contact_space_group": "I4/mcm", "spin": "none, so any magnetic order is left out", "terminating_element": null, "segregated_element": null, "method": "Periodic cells of alternating semiconductor and contact, each with two interfaces and its own orientation of the contact, which takes the strain. The learned potential PET-MAD chose each cell's endings and arrangement. Our DFT code then relaxed all but the semiconductor's middle in r²SCAN (PAW, 480 eV). A barrier joins r²SCAN's Fermi level to the bulk's HSE06 band edges through the electrostatic potential in that middle, with spin–orbit coupling in the valence edge. It is the named face's, and the interface energy is the mean of that face's and the opposite one's. The interface energy is against the bulk semiconductor and the strained contact, whose strain energy is the learned potential's, at the chemical potentials given, which are in the middle of any range that is left free, and against the pure element for any added atoms. That with no reservoir has each cell at the potentials that favour it least, of those that the two crystals allow. A relaxation has settled once its forces are under 0.12 eV/Å and the next step promises under 0.03 eV, or once they are under 0.35 eV/Å and two steps have gained under 0.03 eV.", "check_against_measurements": {"summary": "This method failed its comparison with measurements on such contacts. Against published electron barriers of 13 contacts on GaN and AlN, it was 1.16 eV off (root mean square), though studies of n-type and p-type layers differ by more than that among themselves. Within one study, the difference between two contacts was 1.00 eV off, which is worse than the 0.42 eV of predicting none. AlGaN₂, BN, most compounds and interface energies are unchecked. That comparison came before the search was made to favour stoichiometric faces, and a rerun of most of its cases was still worse than predicting none. The calculated gaps of GaN and AlN are 3.15 and 5.61 eV, against a measured 3.43 (Liu et al., MRS Proceedings) and 6.02 (Physical Review B 82, 075208, 2010). So these values are this method's, and aren't known to be a real contact's.", "properties": {}}, "notes": ["on this polar face the barrier is rough, as the potential's slope in the semiconductor's middle is followed in a straight line to the face", "every interface is clean and at 0 K; the search lets the outer 3 to 4 Å of each crystal mix, which for a reactive metal can take up most or all of the contact, as that may be only 11 Å thick", "the search is short and can miss the lowest arrangement, and the barriers have no image lowering or band bending", "the k-mesh is shifted to leave out the zone's centre, so states at a band's very edge aren't sampled; a negative barrier means that the Fermi level lies in the band, and its size is rough", "VASP supplied the band edges' small steps from the k-mesh to the true extrema, and the spin–orbit shift", "in choosing the cells, any more or less N than a stoichiometric face has was priced at whichever end of the semiconductor's range of chemical potentials favours it least", "the search could add or remove outer atoms, so the element that meets the contact needn't be the one that usually ends this face"], "electron_barrier_eV": 3.22, "hole_barrier_eV": 2.39, "hse06_band_gap_eV": 5.61, "interface_energy_J_per_m2": 1.98, "interface_energy_with_no_reservoir_J_per_m2": 2.31, "values_are": "means over the cells", "cells_without_a_result": 0, "barrier_standard_error_eV": 0.16, "barrier_standard_error_is": "from the 0.27 eV by which such a contact's cells usually scatter", "chemical_potentials_against_the_elements_eV": {"Al": -1.63, "N": -1.63, "Rh": -0.66, "Sn": -0.33}, "cells": [{"contact_face": "(112)", "contact_strains_percent": [2.4, 0.2], "area_angstrom2": 50.1, "formula": "Al54N54Rh13Sn23", "electron_barrier_eV": 3.24, "hole_barrier_eV": 2.37, "interface_energy_J_per_m2": 2.03, "rough_electron_barrier_at_the_opposite_face_eV": 2.71, "k_mesh": [6, 4, 1], "largest_force_eV_per_angstrom": 0.041, "relaxation_settled": true, "thickest_mixed_layer_angstrom": 0.0, "contact_atoms": 36, "contact_atoms_over_3.6_angstrom_from_the_semiconductors": 24, "structure_from_the_learned_potential": {"lattice_angstrom": [[4.659, 2.69, 0.0], [-4.659, 8.069, 0.0], [-1.221, -0.403, 37.271]], "species": ["Sn", "Rh", "Sn", "Rh", "Sn", "Sn", "Sn", "Rh", "Sn", "Sn", "Rh", "Rh", "Al", "Al", "Al", "Al", "Al", "Al", "N", "N", "N", "N", "N", "N", "Al", "Al", "Al", "Al", "Al", "Al", "N", "N", "N", "N", "N", "N", "Al", "Al", "Al", "Al", "Al", "Al", "N", "N", "N", "N", "N", "N", "Al", "Al", "Al", "Al", "Al", "Al", "N", "N", "N", "N", "N", "N", "Al", "Al", "Al", "Al", "Al", "Al", "N", "N", "N", "N", "N", "N", "Al", "Al", "Al", "Al", "Al", "Al", "N", "N", "N", "N", "N", "N", "Al", "Al", "Al", "Al", "Al", "Al", "N", "N", "N", "N", "N", "N", "Al", "Al", "Al", "Al", "Al", "Al", "N", "N", "N", "N", "N", "N", "Al", "Al", "Al", "Al", "Al", "Al", "N", "N", "N", "N", "N", "N", "Sn", "Sn", "Sn", "Sn", "Rh", "Rh", "Sn", "Rh", "Rh", "Sn", "Sn", "Sn", "Sn", "Sn", "Rh", "Sn", "Rh", "Sn", "Sn", "Sn", "Rh", "Sn", "Rh", "Sn"], "cartesian_positions_angstrom": [[0.049, 1.58, -15.813], [-0.051, 9.712, -15.294], [-1.886, 7.523, -15.236], [2.25, 5.604, -15.136], [-0.413, 4.907, -15.062], [2.318, 2.656, -14.152], [0.881, 7.063, -13.054], [-1.255, 8.621, -12.908], [-1.041, 3.006, -12.782], [-3.709, 7.54, -12.782], [1.196, 4.42, -12.608], [-1.548, 5.739, -12.467], [1.511, 2.783, -10.366], [-1.519, 8.08, -10.383], [-0.003, 5.332, -10.339], [-3.019, 5.387, -10.218], [3.039, 5.342, -10.105], [-4.643, 8.049, -10.139], [1.571, 0.953, -9.751], [0.046, 8.938, -9.677], [1.514, 6.284, -9.643], [3.101, 3.542, -9.655], [-1.508, 6.314, -9.647], [-0.05, 3.567, -9.624], [1.57, 0.916, -7.79], [0.011, 8.95, -7.75], [-1.539, 6.29, -7.739], [-0.007, 3.587, -7.722], [1.529, 6.28, -7.72], [3.097, 3.568, -7.721], [-4.641, 8.068, -7.211], [-1.553, 8.085, -7.184], [3.092, 5.37, -7.183], [1.547, 2.684, -7.169], [-3.094, 5.383, -7.172], [-0.008, 5.377, -7.154], [1.557, 8.073, -5.261], [-1.554, 8.074, -5.269], [3.102, 5.377, -5.263], [-0.003, 5.379, -5.252], [0.01, -0.001, -5.277], [1.551, 2.685, -5.26], [0.0, 8.968, -4.694], [1.552, 0.895, -4.687], [1.552, 6.277, -4.687], [-1.553, 6.282, -4.686], [3.11, 3.581, -4.696], [-0.004, 3.582, -4.688], [0.0, 8.966, -2.781], [1.553, 0.897, -2.781], [1.553, 6.276, -2.781], [-1.553, 6.276, -2.781], [3.106, 3.586, -2.781], [0.0, 3.586, -2.781], [1.553, 8.069, -2.193], [-1.553, 8.069, -2.193], [3.106, 5.38, -2.193], [0.0, 5.38, -2.193], [0.0, 0.0, -2.193], [1.553, 2.69, -2.193], [1.553, 8.069, -0.294], [-1.553, 8.069, -0.294], [3.106, 5.38, -0.294], [0.0, 5.38, -0.294], [0.0, 0.0, -0.294], [1.553, 2.69, -0.294], [0.0, 8.966, 0.294], [1.553, 0.897, 0.294], [1.553, 6.276, 0.294], [-1.553, 6.276, 0.294], [3.106, 3.586, 0.294], [0.0, 3.586, 0.294], [0.0, 8.966, 2.193], [1.553, 0.897, 2.193], [1.553, 6.276, 2.193], [-1.553, 6.276, 2.193], [3.106, 3.586, 2.193], [0.0, 3.586, 2.193], [1.553, 8.069, 2.781], [-1.553, 8.069, 2.781], [3.106, 5.38, 2.781], [0.0, 5.38, 2.781], [0.0, 0.0, 2.781], [1.553, 2.69, 2.781], [1.554, 8.069, 4.681], [-1.551, 8.065, 4.677], [3.108, 5.381, 4.68], [-0.002, 5.382, 4.677], [0.002, -0.0, 4.68], [1.556, 2.691, 4.682], [-0.002, 8.962, 5.271], [1.559, 0.892, 5.27], [1.549, 6.275, 5.272], [-1.554, 6.275, 5.289], [3.11, 3.588, 5.274], [0.001, 3.593, 5.27], [-3.093, 8.958, 7.162], [-0.002, 3.601, 7.163], [-0.005, 8.958, 7.165], [1.545, 6.275, 7.165], [3.118, 3.592, 7.174], [-1.556, 6.274, 7.196], [1.549, 2.688, 7.734], [-1.553, 2.708, 7.75], [-4.641, 8.059, 7.749], [1.539, 8.061, 7.773], [-1.547, 8.065, 7.799], [0.001, 5.386, 7.799], [1.551, 2.688, 9.607], [-4.626, 8.034, 9.639], [-1.565, 2.733, 9.642], [1.5, 8.036, 9.662], [0.009, 5.401, 9.718], [-1.527, 8.063, 9.717], [3.123, 3.594, 10.092], [1.568, 0.908, 10.24], [0.02, 3.59, 10.243], [-1.604, 6.245, 10.261], [1.566, 6.262, 10.314], [-0.002, 8.98, 10.312], [3.186, 3.629, 12.183], [-2.235, 5.881, 12.324], [-2.965, 8.987, 12.427], [0.091, 3.696, 12.434], [1.938, 5.864, 12.576], [-0.164, 9.5, 12.574], [0.027, 7.176, 13.848], [0.469, 4.793, 15.05], [-1.808, 8.761, 15.019], [3.126, 5.401, 14.988], [4.681, 2.706, 14.972], [-2.051, 5.993, 15.778], [1.56, 2.687, 16.378], [-0.46, 8.608, 17.327], [-0.908, 3.979, 17.38], [1.023, 6.016, 17.387], [-3.223, 8.057, 17.334], [3.699, 3.922, 18.139], [-2.132, 5.918, 18.975], [0.515, 3.838, 19.757], [0.169, 9.846, 19.657], [2.027, 1.262, 19.662], [2.465, 5.836, 19.767], [0.009, 7.202, 20.63]]}, "structure_relaxed_in_r2scan": {"lattice_angstrom": [[4.659, 2.69, 0.0], [-4.659, 8.069, 0.0], [-1.231, -0.482, 37.278]], "species": ["Sn", "Rh", "Sn", "Rh", "Sn", "Sn", "Sn", "Rh", "Sn", "Sn", "Rh", "Rh", "Al", "Al", "Al", "Al", "Al", "Al", "N", "N", "N", "N", "N", "N", "Al", "Al", "Al", "Al", "Al", "Al", "N", "N", "N", "N", "N", "N", "Al", "Al", "Al", "Al", "Al", "Al", "N", "N", "N", "N", "N", "N", "Al", "Al", "Al", "Al", "Al", "Al", "N", "N", "N", "N", "N", "N", "Al", "Al", "Al", "Al", "Al", "Al", "N", "N", "N", "N", "N", "N", "Al", "Al", "Al", "Al", "Al", "Al", "N", "N", "N", "N", "N", "N", "Al", "Al", "Al", "Al", "Al", "Al", "N", "N", "N", "N", "N", "N", "Al", "Al", "Al", "Al", "Al", "Al", "N", "N", "N", "N", "N", "N", "Al", "Al", "Al", "Al", "Al", "Al", "N", "N", "N", "N", "N", "N", "Sn", "Sn", "Sn", "Sn", "Rh", "Rh", "Sn", "Rh", "Rh", "Sn", "Sn", "Sn", "Sn", "Sn", "Rh", "Sn", "Rh", "Sn", "Sn", "Sn", "Rh", "Sn", "Rh", "Sn"], "cartesian_positions_angstrom": [[0.062, 1.652, -15.857], [-0.064, 9.771, -15.317], [-1.907, 7.563, -15.248], [2.239, 5.609, -15.178], [-0.458, 4.964, -15.074], [2.321, 2.728, -14.234], [0.854, 7.081, -13.053], [-1.291, 8.656, -12.939], [-1.084, 3.077, -12.794], [-3.75, 7.539, -12.804], [1.177, 4.42, -12.63], [-1.592, 5.787, -12.403], [1.504, 2.792, -10.382], [-1.521, 8.084, -10.387], [-0.003, 5.326, -10.331], [-3.023, 5.377, -10.225], [3.041, 5.347, -10.138], [-4.649, 8.05, -10.21], [1.564, 0.953, -9.757], [0.044, 8.944, -9.677], [1.514, 6.278, -9.63], [3.102, 3.546, -9.667], [-1.51, 6.319, -9.641], [-0.053, 3.564, -9.611], [1.567, 0.916, -7.815], [0.011, 8.954, -7.77], [-1.54, 6.288, -7.75], [-0.008, 3.583, -7.731], [1.532, 6.276, -7.733], [3.1, 3.565, -7.751], [-4.641, 8.07, -7.203], [-1.554, 8.086, -7.181], [3.092, 5.364, -7.171], [1.55, 2.684, -7.166], [-3.097, 5.382, -7.166], [-0.008, 5.376, -7.145], [1.555, 8.072, -5.266], [-1.555, 8.076, -5.276], [3.102, 5.373, -5.267], [-0.003, 5.379, -5.255], [0.009, -0.0, -5.285], [1.553, 2.684, -5.268], [-0.0, 8.969, -4.687], [1.552, 0.895, -4.681], [1.554, 6.277, -4.679], [-1.554, 6.282, -4.68], [3.11, 3.58, -4.688], [-0.002, 3.581, -4.682], [0.0, 8.966, -2.781], [1.553, 0.897, -2.781], [1.553, 6.276, -2.781], [-1.553, 6.276, -2.781], [3.106, 3.586, -2.781], [0.0, 3.586, -2.781], [1.553, 8.069, -2.193], [-1.553, 8.069, -2.193], [3.106, 5.38, -2.193], [0.0, 5.38, -2.193], [0.0, 0.0, -2.193], [1.553, 2.69, -2.193], [1.553, 8.069, -0.294], [-1.553, 8.069, -0.294], [3.106, 5.38, -0.294], [0.0, 5.38, -0.294], [0.0, 0.0, -0.294], [1.553, 2.69, -0.294], [0.0, 8.966, 0.294], [1.553, 0.897, 0.294], [1.553, 6.276, 0.294], [-1.553, 6.276, 0.294], [3.106, 3.586, 0.294], [0.0, 3.586, 0.294], [0.0, 8.966, 2.193], [1.553, 0.897, 2.193], [1.553, 6.276, 2.193], [-1.553, 6.276, 2.193], [3.106, 3.586, 2.193], [0.0, 3.586, 2.193], [1.553, 8.069, 2.781], [-1.553, 8.069, 2.781], [3.106, 5.38, 2.781], [0.0, 5.38, 2.781], [0.0, 0.0, 2.781], [1.553, 2.69, 2.781], [1.554, 8.07, 4.684], [-1.552, 8.066, 4.681], [3.106, 5.382, 4.684], [-0.002, 5.383, 4.681], [0.002, -0.0, 4.683], [1.556, 2.693, 4.684], [-0.001, 8.964, 5.266], [1.558, 0.897, 5.264], [1.55, 6.277, 5.267], [-1.554, 6.276, 5.279], [3.11, 3.589, 5.269], [0.002, 3.592, 5.264], [-3.094, 8.96, 7.163], [-0.0, 3.601, 7.164], [-0.002, 8.961, 7.168], [1.548, 6.277, 7.169], [3.117, 3.595, 7.174], [-1.558, 6.274, 7.19], [1.552, 2.69, 7.731], [-1.548, 2.706, 7.741], [-4.644, 8.066, 7.739], [1.542, 8.063, 7.762], [-1.547, 8.068, 7.776], [-0.0, 5.387, 7.778], [1.556, 2.694, 9.613], [-4.63, 8.038, 9.64], [-1.566, 2.732, 9.644], [1.503, 8.04, 9.668], [0.014, 5.403, 9.702], [-1.528, 8.071, 9.699], [3.129, 3.6, 10.105], [1.568, 0.908, 10.218], [0.018, 3.597, 10.223], [-1.595, 6.254, 10.233], [1.563, 6.266, 10.275], [-0.006, 8.981, 10.271], [3.189, 3.626, 12.227], [-2.096, 5.97, 12.337], [-2.97, 8.964, 12.413], [0.068, 3.708, 12.423], [1.868, 5.892, 12.533], [-0.172, 9.407, 12.522], [0.301, 7.323, 14.158], [0.393, 4.744, 15.0], [-1.882, 8.685, 14.962], [3.062, 5.352, 14.968], [4.609, 2.652, 14.952], [-2.11, 5.942, 15.72], [1.452, 2.604, 16.355], [-0.531, 8.549, 17.343], [-0.98, 3.949, 17.324], [0.951, 5.972, 17.391], [-3.279, 7.97, 17.281], [3.637, 3.877, 18.127], [-2.174, 5.894, 18.95], [0.48, 3.797, 19.725], [0.126, 9.864, 19.648], [1.98, 1.242, 19.63], [2.431, 5.821, 19.729], [-0.02, 7.182, 20.617]]}}, {"contact_face": "(101)", "contact_strains_percent": [6.0, -0.3], "area_angstrom2": 58.5, "formula": "Al63N63Rh16Sn28", "electron_barrier_eV": 3.25, "hole_barrier_eV": 2.36, "interface_energy_J_per_m2": 1.92, "rough_electron_barrier_at_the_opposite_face_eV": 2.36, "k_mesh": [6, 4, 1], "largest_force_eV_per_angstrom": 0.051, "relaxation_settled": true, "thickest_mixed_layer_angstrom": 0.0, "contact_atoms": 44, "contact_atoms_over_3.6_angstrom_from_the_semiconductors": 30, "structure_from_the_learned_potential": {"lattice_angstrom": [[4.659, 2.69, 0.0], [-7.765, 8.069, 0.0], [5.669, -3.111, 37.975]], "species": ["Sn", "Sn", "Rh", "Rh", "Sn", "Sn", "Rh", "Sn", "Sn", "Sn", "Rh", "Sn", "Rh", "Rh", "Al", "Al", "Al", "Al", "Al", "Al", "Al", "N", "N", "N", "N", "N", "N", "N", "Al", "Al", "Al", "Al", "Al", "Al", "Al", "N", "N", "N", "N", "N", "N", "N", "Al", "Al", "Al", "Al", "Al", "Al", "Al", "N", "N", "N", "N", "N", "N", "N", "Al", "Al", "Al", "Al", "Al", "Al", "Al", "N", "N", "N", "N", "N", "N", "N", "Al", "Al", "Al", "Al", "Al", "Al", "Al", "N", "N", "N", "N", "N", "N", "N", "Al", "Al", "Al", "Al", "Al", "Al", "Al", "N", "N", "N", "N", "N", "N", "N", "Al", "Al", "Al", "Al", "Al", "Al", "Al", "N", "N", "N", "N", "N", "N", "N", "Al", "Al", "Al", "Al", "Al", "Al", "Al", "N", "N", "N", "N", "N", "N", "N", "Al", "Al", "Al", "Al", "Al", "Al", "Al", "N", "N", "N", "N", "N", "N", "N", "Sn", "Sn", "Sn", "Rh", "Sn", "Rh", "Sn", "Sn", "Rh", "Rh", "Sn", "Sn", "Sn", "Sn", "Rh", "Rh", "Sn", "Sn", "Sn", "Sn", "Rh", "Rh", "Sn", "Sn", "Sn", "Sn", "Rh", "Rh", "Sn", "Sn"], "cartesian_positions_angstrom": [[-6.469, 7.492, -15.49], [-2.559, 3.434, -15.47], [-0.192, 2.126, -15.219], [-4.089, 5.942, -15.136], [-1.417, 6.797, -14.74], [2.465, 2.772, -14.777], [-1.571, 9.056, -13.084], [-0.058, 4.026, -13.039], [-3.817, 7.592, -13.001], [0.557, 0.861, -12.856], [2.66, 4.798, -12.952], [-3.531, 4.439, -12.786], [-4.624, 9.948, -12.322], [-1.452, 6.242, -12.15], [-1.544, 8.142, -10.372], [-1.577, 2.636, -10.399], [1.622, 2.643, -10.316], [-4.686, 8.153, -10.239], [0.026, 5.378, -10.199], [-3.083, 5.414, -10.147], [4.579, 2.642, -10.161], [0.017, 3.549, -9.776], [-4.656, 6.323, -9.71], [-1.519, 6.324, -9.679], [-3.079, 3.59, -9.682], [1.488, 0.868, -9.634], [-3.09, 8.935, -9.616], [3.08, 3.604, -9.607], [0.003, 3.562, -7.795], [-4.67, 6.294, -7.759], [-3.083, 3.58, -7.749], [-1.536, 6.298, -7.734], [1.534, 0.894, -7.717], [-3.102, 8.955, -7.709], [3.092, 3.592, -7.712], [-3.102, 5.389, -7.216], [0.009, 5.366, -7.22], [-4.667, 8.069, -7.168], [-1.542, 2.699, -7.173], [-1.538, 8.072, -7.164], [1.538, 2.688, -7.171], [-3.119, 10.751, -7.156], [-4.661, 8.068, -5.255], [-3.105, 5.381, -5.276], [-1.546, 8.07, -5.253], [-1.548, 2.695, -5.262], [0.004, 5.372, -5.279], [-0.004, -0.001, -5.25], [1.547, 2.692, -5.259], [1.551, 0.897, -4.685], [-4.653, 6.274, -4.688], [-3.105, 8.961, -4.686], [-3.109, 3.588, -4.702], [-1.549, 6.27, -4.701], [3.102, 3.589, -4.688], [-0.001, 3.59, -4.684], [1.553, 0.897, -2.781], [-4.659, 6.276, -2.781], [-3.106, 8.966, -2.781], [-3.106, 3.586, -2.781], [-1.553, 6.276, -2.781], [3.106, 3.586, -2.781], [0.0, 3.586, -2.781], [-4.659, 8.069, -2.193], [-3.106, 5.38, -2.193], [-1.553, 8.069, -2.193], [-1.553, 2.69, -2.193], [0.0, 5.38, -2.193], [0.0, 0.0, -2.193], [1.553, 2.69, -2.193], [-4.659, 8.069, -0.294], [-3.106, 5.38, -0.294], [-1.553, 8.069, -0.294], [-1.553, 2.69, -0.294], [0.0, 5.38, -0.294], [0.0, 0.0, -0.294], [1.553, 2.69, -0.294], [1.553, 0.897, 0.294], [-4.659, 6.276, 0.294], [-3.106, 8.966, 0.294], [-3.106, 3.586, 0.294], [-1.553, 6.276, 0.294], [3.106, 3.586, 0.294], [0.0, 3.586, 0.294], [1.553, 0.897, 2.193], [-4.659, 6.276, 2.193], [-3.106, 8.966, 2.193], [-3.106, 3.586, 2.193], [-1.553, 6.276, 2.193], [3.106, 3.586, 2.193], [0.0, 3.586, 2.193], [-4.659, 8.069, 2.781], [-3.106, 5.38, 2.781], [-1.553, 8.069, 2.781], [-1.553, 2.69, 2.781], [0.0, 5.38, 2.781], [0.0, 0.0, 2.781], [1.553, 2.69, 2.781], [-4.653, 8.064, 4.68], [-3.108, 5.385, 4.689], [-1.549, 8.072, 4.688], [-1.556, 2.694, 4.67], [-0.004, 5.386, 4.676], [0.007, -0.009, 4.674], [1.554, 2.686, 4.677], [1.559, 0.884, 5.268], [-4.661, 6.28, 5.308], [-3.105, 8.957, 5.295], [-3.113, 3.591, 5.274], [-1.556, 6.284, 5.289], [3.116, 3.586, 5.243], [-0.003, 3.592, 5.25], [3.126, 3.59, 7.123], [-0.008, 3.592, 7.135], [-6.204, 8.951, 7.16], [-3.117, 3.585, 7.171], [-1.554, 6.287, 7.192], [-3.106, 8.957, 7.2], [-4.666, 6.284, 7.22], [1.565, 2.694, 7.665], [-1.555, 2.688, 7.724], [-3.101, 10.754, 7.762], [-0.009, 5.366, 7.773], [-3.104, 5.379, 7.787], [-1.556, 8.075, 7.84], [-4.663, 8.081, 7.845], [1.599, 2.718, 9.509], [-1.558, 2.669, 9.612], [-0.007, 0.015, 9.658], [-3.053, 5.37, 9.674], [-0.031, 5.338, 9.676], [-1.548, 8.054, 9.765], [-4.684, 8.13, 9.768], [3.095, 3.583, 10.184], [0.022, 3.5, 10.197], [-3.112, 3.55, 10.21], [-4.616, 6.302, 10.289], [1.489, 0.984, 10.262], [-1.528, 6.267, 10.304], [-3.095, 9.001, 10.349], [0.495, 2.175, 11.927], [1.302, 5.663, 12.296], [-4.177, 5.993, 12.349], [2.854, 3.495, 12.394], [-3.192, 9.394, 12.524], [-1.276, 6.571, 12.549], [-1.362, 4.375, 13.974], [-5.839, 8.325, 14.214], [-3.396, 7.4, 14.392], [0.761, 2.699, 14.515], [3.252, 3.729, 14.943], [-0.756, 7.576, 14.953], [0.748, 5.278, 16.224], [-3.213, 9.365, 16.233], [-1.291, 3.36, 16.492], [-5.124, 7.037, 16.606], [1.13, 1.801, 17.002], [-2.725, 5.761, 16.835], [2.962, 3.77, 18.377], [-0.899, 7.708, 18.352], [-7.029, 7.704, 18.662], [-3.076, 3.53, 18.72], [-4.324, 8.297, 18.994], [-0.441, 4.284, 19.028], [0.874, 1.853, 20.352], [-3.013, 5.874, 20.344], [3.546, 2.549, 20.833], [-0.33, 6.527, 20.8], [-1.854, 9.211, 21.134], [2.019, 5.11, 21.211]]}, "structure_relaxed_in_r2scan": {"lattice_angstrom": [[4.659, 2.69, 0.0], [-7.765, 8.069, 0.0], [5.81, -3.115, 37.976]], "species": ["Sn", "Sn", "Rh", "Rh", "Sn", "Sn", "Rh", "Sn", "Sn", "Sn", "Rh", "Sn", "Rh", "Rh", "Al", "Al", "Al", "Al", "Al", "Al", "Al", "N", "N", "N", "N", "N", "N", "N", "Al", "Al", "Al", "Al", "Al", "Al", "Al", "N", "N", "N", "N", "N", "N", "N", "Al", "Al", "Al", "Al", "Al", "Al", "Al", "N", "N", "N", "N", "N", "N", "N", "Al", "Al", "Al", "Al", "Al", "Al", "Al", "N", "N", "N", "N", "N", "N", "N", "Al", "Al", "Al", "Al", "Al", "Al", "Al", "N", "N", "N", "N", "N", "N", "N", "Al", "Al", "Al", "Al", "Al", "Al", "Al", "N", "N", "N", "N", "N", "N", "N", "Al", "Al", "Al", "Al", "Al", "Al", "Al", "N", "N", "N", "N", "N", "N", "N", "Al", "Al", "Al", "Al", "Al", "Al", "Al", "N", "N", "N", "N", "N", "N", "N", "Al", "Al", "Al", "Al", "Al", "Al", "Al", "N", "N", "N", "N", "N", "N", "N", "Sn", "Sn", "Sn", "Rh", "Sn", "Rh", "Sn", "Sn", "Rh", "Rh", "Sn", "Sn", "Sn", "Sn", "Rh", "Rh", "Sn", "Sn", "Sn", "Sn", "Rh", "Rh", "Sn", "Sn", "Sn", "Sn", "Rh", "Rh", "Sn", "Sn"], "cartesian_positions_angstrom": [[-6.539, 7.48, -15.493], [-2.609, 3.391, -15.452], [-0.247, 2.027, -15.25], [-4.179, 5.968, -15.163], [-1.426, 6.679, -14.772], [2.438, 2.747, -14.79], [-1.609, 8.975, -13.082], [-0.011, 3.976, -13.097], [-3.866, 7.604, -13.047], [0.568, 0.846, -12.857], [2.646, 4.808, -12.932], [-3.571, 4.477, -12.797], [-4.643, 9.951, -12.343], [-1.4, 6.169, -12.172], [-1.544, 8.127, -10.381], [-1.578, 2.638, -10.402], [1.626, 2.66, -10.333], [-4.677, 8.157, -10.244], [0.022, 5.378, -10.226], [-3.092, 5.405, -10.191], [4.582, 2.653, -10.176], [0.013, 3.555, -9.76], [-4.658, 6.322, -9.707], [-1.531, 6.32, -9.668], [-3.084, 3.592, -9.673], [1.495, 0.878, -9.633], [-3.081, 8.939, -9.616], [3.086, 3.606, -9.592], [0.003, 3.565, -7.813], [-4.668, 6.291, -7.779], [-3.086, 3.582, -7.768], [-1.539, 6.294, -7.752], [1.536, 0.898, -7.736], [-3.097, 8.956, -7.727], [3.094, 3.594, -7.721], [-3.104, 5.389, -7.203], [0.008, 5.368, -7.207], [-4.664, 8.071, -7.167], [-1.543, 2.702, -7.164], [-1.537, 8.072, -7.158], [1.539, 2.69, -7.162], [-3.115, 10.752, -7.15], [-4.66, 8.068, -5.264], [-3.106, 5.382, -5.282], [-1.545, 8.07, -5.26], [-1.548, 2.698, -5.267], [0.004, 5.373, -5.285], [-0.002, -0.001, -5.256], [1.546, 2.692, -5.264], [1.553, 0.897, -4.68], [-4.653, 6.276, -4.682], [-3.104, 8.962, -4.681], [-3.109, 3.59, -4.694], [-1.55, 6.271, -4.694], [3.103, 3.59, -4.684], [0.0, 3.591, -4.678], [1.553, 0.897, -2.781], [-4.659, 6.276, -2.781], [-3.106, 8.966, -2.781], [-3.106, 3.586, -2.781], [-1.553, 6.276, -2.781], [3.106, 3.586, -2.781], [0.0, 3.586, -2.781], [-4.659, 8.069, -2.193], [-3.106, 5.38, -2.193], [-1.553, 8.069, -2.193], [-1.553, 2.69, -2.193], [0.0, 5.38, -2.193], [0.0, 0.0, -2.193], [1.553, 2.69, -2.193], [-4.659, 8.069, -0.294], [-3.106, 5.38, -0.294], [-1.553, 8.069, -0.294], [-1.553, 2.69, -0.294], [0.0, 5.38, -0.294], [0.0, 0.0, -0.294], [1.553, 2.69, -0.294], [1.553, 0.897, 0.294], [-4.659, 6.276, 0.294], [-3.106, 8.966, 0.294], [-3.106, 3.586, 0.294], [-1.553, 6.276, 0.294], [3.106, 3.586, 0.294], [0.0, 3.586, 0.294], [1.553, 0.897, 2.193], [-4.659, 6.276, 2.193], [-3.106, 8.966, 2.193], [-3.106, 3.586, 2.193], [-1.553, 6.276, 2.193], [3.106, 3.586, 2.193], [0.0, 3.586, 2.193], [-4.659, 8.069, 2.781], [-3.106, 5.38, 2.781], [-1.553, 8.069, 2.781], [-1.553, 2.69, 2.781], [0.0, 5.38, 2.781], [0.0, 0.0, 2.781], [1.553, 2.69, 2.781], [-4.658, 8.064, 4.684], [-3.113, 5.386, 4.693], [-1.556, 8.071, 4.692], [-1.561, 2.694, 4.676], [-0.009, 5.386, 4.681], [0.001, -0.008, 4.68], [1.551, 2.687, 4.684], [1.555, 0.885, 5.259], [-4.667, 6.28, 5.298], [-3.111, 8.958, 5.285], [-3.117, 3.592, 5.264], [-1.56, 6.283, 5.284], [3.112, 3.587, 5.24], [-0.008, 3.592, 5.242], [3.117, 3.59, 7.131], [-0.018, 3.59, 7.136], [-6.211, 8.951, 7.158], [-3.125, 3.585, 7.168], [-1.562, 6.287, 7.196], [-3.111, 8.958, 7.197], [-4.67, 6.286, 7.217], [1.553, 2.692, 7.649], [-1.566, 2.69, 7.709], [-3.108, 10.754, 7.744], [-0.016, 5.367, 7.753], [-3.114, 5.377, 7.772], [-1.56, 8.078, 7.818], [-4.668, 8.083, 7.825], [1.583, 2.717, 9.506], [-1.571, 2.669, 9.613], [-0.018, 0.02, 9.654], [-3.069, 5.369, 9.672], [-0.042, 5.337, 9.667], [-1.556, 8.056, 9.756], [-4.692, 8.132, 9.762], [3.079, 3.582, 10.136], [0.007, 3.502, 10.173], [-3.126, 3.547, 10.197], [-4.625, 6.307, 10.271], [1.48, 0.981, 10.236], [-1.542, 6.267, 10.26], [-3.102, 9.005, 10.324], [0.502, 2.189, 11.944], [1.281, 5.658, 12.304], [-4.198, 6.009, 12.348], [2.881, 3.515, 12.361], [-3.136, 9.38, 12.518], [-1.292, 6.573, 12.506], [-1.342, 4.351, 13.921], [-5.784, 8.354, 14.219], [-3.344, 7.399, 14.386], [0.852, 2.778, 14.519], [3.357, 3.741, 14.899], [-0.711, 7.57, 14.929], [0.839, 5.283, 16.172], [-3.156, 9.395, 16.208], [-1.22, 3.396, 16.459], [-5.064, 7.031, 16.603], [1.167, 1.827, 16.993], [-2.669, 5.758, 16.801], [3.027, 3.746, 18.384], [-0.824, 7.676, 18.323], [-7.0, 7.755, 18.637], [-3.0, 3.474, 18.71], [-4.269, 8.285, 18.979], [-0.362, 4.248, 19.001], [0.936, 1.859, 20.372], [-2.94, 5.866, 20.309], [3.63, 2.439, 20.845], [-0.255, 6.557, 20.779], [-1.753, 9.178, 21.136], [2.074, 5.129, 21.238]]}}, {"contact_face": "(110)", "contact_strains_percent": [2.4, -5.9], "area_angstrom2": 25.1, "formula": "Al27N27Rh8Sn10", "electron_barrier_eV": 3.18, "hole_barrier_eV": 2.43, "interface_energy_J_per_m2": 2.0, "rough_electron_barrier_at_the_opposite_face_eV": 3.0, "k_mesh": [6, 6, 1], "largest_force_eV_per_angstrom": 0.081, "relaxation_settled": true, "thickest_mixed_layer_angstrom": 0.0, "contact_atoms": 18, "contact_atoms_over_3.6_angstrom_from_the_semiconductors": 11, "structure_from_the_learned_potential": {"lattice_angstrom": [[4.659, 2.69, 0.0], [-4.659, 2.69, 0.0], [-1.232, -0.961, 35.922]], "species": ["Sn", "Sn", "Sn", "Rh", "Rh", "Rh", "Al", "Al", "Al", "N", "N", "N", "Al", "Al", "Al", "N", "N", "N", "Al", "Al", "Al", "N", "N", "N", "Al", "Al", "Al", "N", "N", "N", "Al", "Al", "Al", "N", "N", "N", "Al", "Al", "Al", "N", "N", "N", "Al", "Al", "Al", "N", "N", "N", "Al", "Al", "Al", "N", "N", "N", "Al", "Al", "Al", "N", "N", "N", "Sn", "Sn", "Rh", "Rh", "Rh", "Sn", "Sn", "Sn", "Sn", "Rh", "Rh", "Sn"], "cartesian_positions_angstrom": [[-0.998, 3.002, -14.802], [0.528, 0.368, -14.806], [2.226, 3.111, -13.035], [-0.148, 4.384, -12.653], [-2.514, 3.106, -12.64], [-0.115, 1.753, -12.562], [-1.504, 2.68, -10.334], [0.015, 0.047, -10.333], [1.502, 2.657, -10.204], [3.08, 3.571, -9.702], [-0.004, 3.618, -9.663], [-3.079, 3.564, -9.663], [3.104, 3.586, -7.766], [-0.007, 3.598, -7.744], [-3.099, 3.574, -7.743], [1.551, 2.688, -7.188], [-0.004, 0.007, -7.174], [-1.548, 2.682, -7.174], [-1.551, 2.687, -5.265], [-0.001, 0.002, -5.266], [1.553, 2.689, -5.271], [1.554, 0.896, -4.687], [-1.556, 0.895, -4.684], [0.0, 3.587, -4.687], [1.553, 0.897, -2.781], [-1.553, 0.897, -2.781], [0.0, 3.586, -2.781], [-1.553, 2.69, -2.193], [0.0, 0.0, -2.193], [1.553, 2.69, -2.193], [-1.553, 2.69, -0.294], [0.0, 0.0, -0.294], [1.553, 2.69, -0.294], [1.553, 0.897, 0.294], [-1.553, 0.897, 0.294], [0.0, 3.586, 0.294], [1.553, 0.897, 2.193], [-1.553, 0.897, 2.193], [0.0, 3.586, 2.193], [-1.553, 2.69, 2.781], [0.0, 0.0, 2.781], [1.553, 2.69, 2.781], [-1.552, 2.69, 4.679], [0.001, -0.0, 4.678], [1.554, 2.69, 4.68], [1.552, 0.896, 5.277], [-1.552, 0.897, 5.274], [0.0, 3.586, 5.276], [-1.551, 0.898, 7.169], [-0.001, 3.588, 7.17], [-3.107, 3.585, 7.174], [1.553, 2.691, 7.767], [-1.551, 2.691, 7.771], [4.658, 2.688, 7.778], [1.58, 2.703, 9.656], [-1.55, 2.661, 9.667], [4.636, 2.699, 9.677], [-3.105, 3.586, 10.222], [0.001, 3.587, 10.242], [3.106, 3.582, 10.253], [-3.075, 3.552, 12.369], [0.146, 3.343, 12.375], [-1.716, 1.193, 12.411], [-1.454, 3.395, 14.473], [0.9, 4.758, 14.472], [3.237, 3.366, 14.955], [-3.057, 3.512, 16.594], [0.15, 3.338, 16.593], [3.207, 3.426, 17.985], [-1.448, 3.42, 18.872], [0.88, 4.768, 18.875], [0.886, 2.083, 19.79]]}, "structure_relaxed_in_r2scan": {"lattice_angstrom": [[4.659, 2.69, 0.0], [-4.659, 2.69, 0.0], [-1.298, -0.928, 35.96]], "species": ["Sn", "Sn", "Sn", "Rh", "Rh", "Rh", "Al", "Al", "Al", "N", "N", "N", "Al", "Al", "Al", "N", "N", "N", "Al", "Al", "Al", "N", "N", "N", "Al", "Al", "Al", "N", "N", "N", "Al", "Al", "Al", "N", "N", "N", "Al", "Al", "Al", "N", "N", "N", "Al", "Al", "Al", "N", "N", "N", "Al", "Al", "Al", "N", "N", "N", "Al", "Al", "Al", "N", "N", "N", "Sn", "Sn", "Rh", "Rh", "Rh", "Sn", "Sn", "Sn", "Sn", "Rh", "Rh", "Sn"], "cartesian_positions_angstrom": [[-0.941, 3.0, -14.822], [0.564, 0.423, -14.824], [2.257, 3.119, -13.036], [-0.134, 4.408, -12.672], [-2.485, 3.097, -12.645], [-0.063, 1.782, -12.496], [-1.497, 2.675, -10.326], [0.014, 0.062, -10.33], [1.495, 2.656, -10.204], [3.076, 3.571, -9.684], [-0.005, 3.628, -9.657], [-3.076, 3.564, -9.652], [3.101, 3.584, -7.773], [-0.009, 3.602, -7.754], [-3.099, 3.573, -7.751], [1.547, 2.688, -7.181], [-0.005, 0.008, -7.167], [-1.548, 2.684, -7.168], [-1.552, 2.687, -5.268], [-0.003, 0.002, -5.268], [1.551, 2.69, -5.274], [1.553, 0.897, -4.683], [-1.556, 0.896, -4.68], [-0.0, 3.587, -4.682], [1.553, 0.897, -2.781], [-1.553, 0.897, -2.781], [0.0, 3.586, -2.781], [-1.553, 2.69, -2.193], [0.0, 0.0, -2.193], [1.553, 2.69, -2.193], [-1.553, 2.69, -0.294], [0.0, 0.0, -0.294], [1.553, 2.69, -0.294], [1.553, 0.897, 0.294], [-1.553, 0.897, 0.294], [0.0, 3.586, 0.294], [1.553, 0.897, 2.193], [-1.553, 0.897, 2.193], [0.0, 3.586, 2.193], [-1.553, 2.69, 2.781], [0.0, 0.0, 2.781], [1.553, 2.69, 2.781], [-1.552, 2.687, 4.682], [0.002, -0.002, 4.681], [1.555, 2.687, 4.682], [1.554, 0.893, 5.269], [-1.55, 0.893, 5.27], [0.002, 3.584, 5.267], [-1.548, 0.892, 7.172], [0.002, 3.582, 7.167], [-3.102, 3.58, 7.171], [1.554, 2.684, 7.753], [-1.547, 2.686, 7.756], [4.664, 2.682, 7.76], [1.582, 2.697, 9.652], [-1.546, 2.654, 9.662], [4.637, 2.692, 9.668], [-3.101, 3.576, 10.203], [0.005, 3.579, 10.227], [3.109, 3.578, 10.222], [-3.104, 3.535, 12.346], [0.123, 3.365, 12.362], [-1.64, 1.127, 12.434], [-1.488, 3.479, 14.423], [0.848, 4.807, 14.441], [3.19, 3.457, 14.984], [-3.079, 3.548, 16.586], [0.108, 3.392, 16.596], [3.186, 3.49, 18.014], [-1.487, 3.499, 18.893], [0.859, 4.813, 18.864], [0.857, 2.14, 19.763]]}}], "notes_on_the_results": {"notes": ["the search could add or remove atoms at the chemical potentials given, as if from a reservoir, and the interface energy includes what that gained; had the two crystals been their only source, with pure elements left over, the same cells would give 2.31 J/m², or less if those elements reacted in turn"]}, "run_times": ["structure search with the learned potential PET-MAD, 4 runs (72 to 170 atoms): 444 to 924 s each on 16 vCPUs (AMD EPYC).", "r²SCAN relaxation in our DFT code, 3 runs (72 to 170 atoms): 110 to 339 s each on 16 vCPUs (AMD EPYC, Intel Xeon).", "r²SCAN single point in our DFT code (144 atoms): 586 s on 16 vCPUs (AMD EPYC).", "r²SCAN single point in our DFT code, 2 runs (72 to 170 atoms): 105 to 610 s each on 16 vCPUs (AMD EPYC, Intel Xeon)."]}